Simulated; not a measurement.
{"formula": "Na3WO4Cl", "space_group": "P4/nmm", "property": "relaxed structure and ground state", "method": {"name": "vdW-DF2", "program": "VASP 6.6.1", "in_general": "The crystal is relaxed with density functional theory in VASP, a plane-wave PAW code, using vdW-DF2, a nonlocal van der Waals functional, with spin. DFT starts from a learned potential's guess (PET-MAD or PET-OMat) where that lies near the starting structure, and from the starting structure too where the guess goes far. A few collinear magnetic orders are tried wherever a moment survives, and the relaxation keeps the starting symmetry unless such an order lowers it. All this is at 0 K, for perfectly ordered crystals, without zero-point energy, spin–orbit coupling or a Hubbard U. VASP gives the energies, forces and stresses, and our own optimiser moves the atoms and the cell, with the stress corrected for the finite cutoff."}, "values": {"volume_Å3_per_atom": 17.24, "density_g_per_cm3": 3.77, "formation_energy_eV_per_atom": -2.436, "band_gap_eV": 4.38, "least_direct_gap_eV": 4.4, "magnetic_order": "none"}, "structure": {"origin_choice": 2, "cell": {"a": 7.585, "c": 5.394}, "sites": [["Na", "2c", 0.25, 0.25, 0.3534], ["Na", "4d", 0, 0, 0], ["W", "2b", 0.75, 0.25, 0.5], ["O", "8i", 0.25, 0.5586, 0.2968], ["Cl", "2c", 0.25, 0.25, 0.8371]], "relaxed_in": "vdW-DF2", "starting_structure": "a measured one from the Crystallography Open Database", "before_relaxation": {"space_group": "P4/nmm", "origin_choice": 2, "cell": {"a": 7.518, "c": 5.36}, "sites": [["Na", "2c", 0.25, 0.25, 0.3603], ["Na", "4d", 0, 0, 0], ["W", "2b", 0.75, 0.25, 0.5], ["O", "8i", 0.25, 0.5611, 0.3019], ["Cl", "2c", 0.25, 0.25, 0.8435]]}}, "measured": ["Measured at an unlisted temperature: a = 7.518 Å and c = 5.360 Å (Han et al., Journal of Solid State Chemistry, 2016; COD 1561544). The relaxed volume is 2.4% larger. In the measured cell, the relaxed fractional coordinates put every atom within 0.04 Å of its measured place."], "notes_on_the_results": {"notes": ["Relaxed Na₃WO₄Cl: space group P4/nmm, 18 atoms in the primitive cell, 17.24 Å³ per atom, 3.77 g/cm³", "Neighbours: Na1 has 4 O at 2.36 Å and 2 Cl at 2.61 and 2.79 Å [NaO₄Cl₂ octahedron, angles 83 to 97°]. Na2 has 4 O at 2.52 Å and 2 Cl at 2.82 Å [NaO₄Cl₂ octahedron, angles 79 to 101°]. W has 4 O at 1.82 Å [WO₄ tetrahedron]. O has 1 W at 1.82 Å and 3 Na (1 at 2.36 and 2 at 2.52 Å). Cl has 6 Na (1 at 2.61, 1 at 2.79 and 4 at 2.82 Å). The shortest Na–Na distance is 3.29 Å and Na–W 3.80 Å.", "Formation energy: −2.436 eV per atom, from bcc Na (space group Im-3m), bcc W (space group Im-3m), O₂ molecules and Cl₂ molecules.", "Magnetism: no moments survive from a start with parallel spins.", "Band gap (vdW-DF2): 4.38 eV, indirect, from Z to Γ. The least direct gap is 4.40 eV, at Γ."]}, "run_times": {"this_calculation": ["VASP, vdW-DF2 single point, 2 runs (18 atoms): 70 s (16 k-points, spin-polarised, light settings) and 3.4 min (72 k-points) on 32 vCPUs (AMD EPYC).", "The learned potential PET-OMat, finite-difference Hessian to precondition DFT's relaxation (18 atoms): 12 s on 4 vCPUs (Intel Xeon).", "VASP, vdW-DF2 relaxation (18 atoms, 16 k-points, 4 steps): 2.4 min on 32 vCPUs (AMD EPYC).", "VASP, vdW-DF2 single point with band energies (18 atoms, 45 k-points, bands at 61 k-points): 2.8 min on 32 vCPUs (Intel Xeon).", "Together these used 5.2 vCPU-hours."]}}